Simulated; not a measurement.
{"formula": "Cs3NaU2S6", "space_group": "C2/m", "property": "plasma frequency and Fermi velocity", "method": {"name": "r²SCAN+rVV10", "program": "The DFT code and BoltzTraP2 26.3.1", "known_error": "In our tests on 28 metals, its plasma frequencies missed the measured ones by 13% in the median and were mostly too high, most of all in the magnets Fe and FeSn, at 1.7 and 2.6 times the measured."}, "notes": ["BoltzTraP2 interpolated the bands from 3525 irreducible k-points. The sums over the Fermi surface are at 300 K, without spin–orbit coupling. The plasma frequency is Drude's, unscreened. All electrons are taken to have one mean free path λ, which isn't calculated. Correlations that make electrons heavier are left out.", "In reality an actinide's 5f bands are much changed by spin–orbit coupling and by correlation, which are left out, so these figures are only a rough guide wherever those bands reach the Fermi level.", "These are the figures of the magnetic order that is given, and can change much with that order.", "The remaining notes are on the crystal's structure and ground state.", "A partly filled 5f shell has several states in r²SCAN, and a calculation can end in one that is up to 0.1 eV per atom above the lowest, with another gap and another ranking of the magnetic orders.", "The ground state's moments on uranium are the spins alone, without the orbital moments that spin–orbit coupling brings. The real moments on uranium, and their order, may be quite different, or they may vanish.", "r²SCAN puts the filled 5f levels of uranium too high and the empty ones too low, which can close a gap, and then makes its magnetic order unreliable.", "The ground state's two gaps alone don't show whether spin–orbit coupling has inverted the bands.", "r²SCAN+rVV10 can give a metal moments that are too large, or that the real one lacks, and can choose the wrong order."], "caution": "Some of these results are doubtful; see the notes after them.", "structure": {"cell": {"a": 7.146, "b": 12.382, "c": 8.334, "beta": 106.41}, "sites": [["Cs", "2a", 0, 0, 0], ["Cs", "4g", 0, 0.3439, 0], ["Na", "2d", 0, 0.5, 0.5], ["U", "4h", 0, 0.1672, 0.5], ["S", "4i", 0.2017, 0, 0.6804], ["S", "8j", 0.2427, 0.3191, 0.6865]], "relaxed_in": "r²SCAN+rVV10", "starting_structure": "a calculated one from the Alexandria database"}, "values": {"plasma_frequency_eV": 0.34, "rms_fermi_velocity_1e5_m_per_s": 1.12, "resistivity_times_mean_free_path_1e-16_ohm_m2": 495, "lowest_plasma_frequency_eV": 0.07, "highest_plasma_frequency_eV": 0.47, "resistivity_times_mean_free_path_along_best_axis_1e-16_ohm_m2": 274, "resistivity_times_mean_free_path_along_worst_axis_1e-16_ohm_m2": null, "spin_polarisation_of_current_percent": 100}, "ground_state": {"method": "r²SCAN+rVV10", "program": "dft", "energy_above_hull_meV_per_atom": 0, "magnetic_order": "ferromagnetic", "kind_of_order_is_decided_in_this_method": false}, "notes_on_the_results": {"notes": ["The plasma frequency is 0.47 eV along a, 0.36 along b and 0.07 normal to the ab plane, with a root mean square of 0.34.", "The resistivity times λ is 274 × 10⁻¹⁶ Ω m² along a, 434 along b and 9500 normal to the ab plane, with a harmonic mean of 495. A product of over 999 isn't given as a value, since it is only rough, and the k-mesh's noise can make it far too low.", "The mean plasma frequency is 0.34 eV for the majority spin and 0.00 eV for the minority spin, which add in squares. In these sums the two spins have 0.11 and 0.00 states per eV and atom. With one relaxation time, the current's spin polarisation is 100%, in favour of the majority spin.", "A plasma frequency under 0.2 eV may be mostly the k-mesh's noise.", "In this method it has few carriers, whose number rests on a slight overlap of the bands, so these figures are only rough.", "The remaining notes are on the crystal's structure and ground state.", "The magnetic order is undecided, since the states that were compared may fill their orbitals differently.", "The ground state's bands, in r²SCAN+rVV10, touch or overlap only slightly, and that functional can close a real gap."]}, "run_times": {"this_property": ["r²SCAN+rVV10 single point with band energies, 14 runs (12 atoms, 240 k-points, spin-polarised): from 91 s (bands at 705 k-points) to 4.2 min (bands at 644 k-points) on 16 vCPUs, summing to 41 min.", "BoltzTraP2, band interpolation and Boltzmann transport, 4 runs (12 atoms, 4 bands): from 3 s (72 irreducible k-points) to 10 s (1,288 irreducible k-points) on 4 vCPUs (AMD EPYC), summing to 20 s.", "BoltzTraP2, band interpolation and Boltzmann transport (12 atoms, 4 bands, 3,525 irreducible k-points): 73 s on 32 vCPUs (AMD EPYC).", "Together these used 12 vCPU-hours."]}}